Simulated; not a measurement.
{"material": "amorphous SiO₂/largely crystalline HfO₂ with an oxide layer of 75% Ac and 25% Pm", "family": "dipole layers between amorphous silica and largely crystalline hafnia", "design": {"dopant": "Ac", "codopant": "Pm", "share": 25}, "added_cations_1e14_per_cm2": {"Ac": 5.44, "Pm": 1.81}, "method": "Learned potentials made this structure. NEP89 quenched the two films, and PET-MAD relaxed them, and then, with every mass set to 25 u, melted the middle of the stack at 5000 K, held it at 3200 K for 4.5 ps, cooled it to 1400 K in 9 ps and then to 100 K, and relaxed it. r²SCAN in our DFT code at 500 eV (PAW, Γ point, dipole correction) then relaxed it for up to 12 steps, towards 0.12 eV/Å. Atoms tagged 0 stayed where the potentials put them, and those tagged 2 moved as one body. The undoped stacks' and crystalline oxides' values were calculated beforehand in our DFT code, with the same PAW files. A threshold shift is the vacuum step of a blank, which is the same stack with a layer of HfO₂, less this stack's. The learned potential is poor for open 4f shells, so it melted La in place of Pm, and only the DFT relaxation tells the two apart. There Pm is trivalent, with its 4f electrons held in the core, so their levels are left out of the gap.", "check_against_measurements": "This method missed its check: for six elements, differences between mean shifts were 0.32 V off, where 0.25 was allowed and predicting no change gives 0.44. That supports a large change's direction, and not its size. The other quantities are unchecked. No measured shift was compared for Ac. No measured shift was compared for Pm.", "limits": "There is no silicon channel, gate metal or fixed charge, and the layer was put at the interface by hand. The potentials have no explicit long-range electrostatics. PET-MAD's energies favour large dipoles more than r²SCAN's do, so it probably exaggerates differences between layers. The slab's free faces can set its gap. The melt's height is fixed by an assumed volume for each oxide, which the added thickness mostly repeats.", "note": "This is one small glass. Its step scatters from glass to glass by 0.6 to 1.2 V, depending on the layer, so only the mean of many is a prediction. A state's shares are as our DFT code divides it among the atoms, and another division would give other shares.", "caution": "Some of these results are doubtful; see the notes after them.", "zero_of_the_shifts": "The blank only adds HfO₂ to HfO₂, which should shift nothing, yet its vacuum step lies 0.26 ± 0.05 V from that of the stack with no layer, for an unknown cause. So the zero of these shifts is unsure by about that much, and those from the blank were mostly more negative than the measured ones.", "threshold_shift_of_all_cells_V": {"mean": -0.536, "standard_error": 0.059, "cells": 127, "mean_from_the_stack_with_no_layer": -0.267}, "r2SCAN": {"vacuum_step_hafnia_less_silica_eV": -2.399, "slab_gap_eV": 3.437, "highest_filled_state_shares": {"O": 0.94, "Si": 0.02, "Hf": 0.0, "Ac": 0.03, "Pm": 0.01}, "lowest_empty_state_shares": {"O": 0.44, "Si": 0.0, "Hf": 0.55, "Ac": 0.01, "Pm": 0.0}, "threshold_shift_V": 0.807, "largest_force_left_eV_per_angstrom": 0.226, "dopants": {"Ac": {"effective_coordination_number": 5.39, "oxygen_bond_angstrom": 2.53, "share_of_its_oxygens_on_Si": 0.46, "share_of_its_oxygens_on_Hf": 0.54}, "Pm": {"effective_coordination_number": 5.8, "oxygen_bond_angstrom": 2.395, "share_of_its_oxygens_on_Si": 0.54, "share_of_its_oxygens_on_Hf": 0.54}}, "Si_O_Si_bridges": 41, "oxygens_on_one_Si": 14, "O_O_bonds": 0}, "structure_from_the_learned_potentials": {"cell_angstrom": [10.5, 10.5, 30.0], "elements": "O O O Si O Si O Si O O O Si Si O Si O Si O O Si O O O Si Si O O O Si Si O Si O Si O Si O Si O Si O O Si O Si O O O O Si O O O O O O O O O O Si O Si O Si O O O O O Si O O O O O Hf O Hf Hf Hf Hf O O O O Hf O O Hf O O Hf O O Hf O O Hf O O O Hf O O O O Hf O Hf Hf O O O Hf O Hf O Hf O Hf O O Hf O O O O O O O O O O Hf Hf O Hf O Hf O O Hf O O O Ac O Ac Pm Ac Pm O O Ac O O O O O Ac O Ac O", "tags": "00010110010111000001011011011100011010101001101101001010110000110101000111112111221121212222221222112111212122122211121211122221211211212212211211111111111111111111", "positions_angstrom": [[5.747, 2.725, 7.781], [1.735, 3.892, 5.812], [0.318, 4.396, 7.958], [6.486, 2.835, 9.237], [6.294, 5.914, 7.641], [0.161, 10.02, 13.867], [1.855, 4.106, 10.204], [0.259, 4.372, 6.331], [9.318, 0.576, 5.55], [8.573, 4.81, 12.795], [5.131, 6.697, 5.545], [9.681, 9.72, 10.842], [0.719, 4.982, 9.437], [3.123, 4.558, 12.676], [8.843, 1.992, 6.21], [10.344, 5.91, 5.928], [7.461, 5.685, 8.743], [9.013, 8.357, 6.19], [1.593, 8.544, 7.914], [6.865, 8.063, 10.708], [6.5, 4.325, 5.59], [5.662, 8.822, 9.923], [9.84, 9.992, 12.447], [5.953, 2.95, 6.192], [1.534, 8.056, 9.444], [6.526, 7.883, 12.289], [3.918, 0.04, 8.777], [9.966, 5.047, 10.501], [10.018, 4.962, 12.139], [4.246, 8.948, 9.138], [9.634, 3.344, 5.721], [9.035, 6.769, 6.392], [1.346, 0.962, 8.583], [4.546, 8.755, 15.984], [9.524, 10.318, 14.983], [6.416, 5.857, 6.011], [0.364, 8.74, 10.335], [2.049, 9.017, 6.432], [7.019, 1.356, 9.729], [10.226, 0.905, 8.613], [7.162, 6.587, 10.068], [4.352, 7.884, 7.884], [3.193, 3.701, 6.54], [1.305, 6.477, 9.337], [10.244, 7.238, 14.086], [0.735, 9.336, 5.574], [2.999, 8.423, 10.069], [8.687, 7.639, 14.125], [9.304, 1.963, 7.779], [6.437, 1.585, 11.296], [8.743, 6.346, 7.965], [9.842, 10.011, 7.887], [0.637, 3.84, 12.547], [4.4, 3.028, 5.627], [8.205, 9.033, 10.69], [3.531, 5.275, 7.021], [5.765, 3.044, 10.742], [7.939, 5.839, 16.288], [7.236, 1.981, 5.875], [2.794, 10.474, 6.539], [9.833, 9.723, 6.287], [7.792, 6.409, 5.437], [2.114, 3.648, 11.761], [2.551, 2.12, 11.827], [3.943, 6.858, 6.647], [9.787, 0.678, 10.151], [7.516, 4.09, 9.06], [0.171, 6.352, 12.789], [2.828, 7.73, 5.834], [3.059, 2.506, 7.662], [2.815, 0.906, 7.892], [7.62, 1.473, 12.384], [4.923, 5.156, 15.882], [4.796, 9.935, 14.906], [1.588, 4.995, 17.3], [4.24, 9.317, 17.561], [0.473, 5.604, 24.133], [0.77, 9.717, 17.831], [7.474, 1.085, 20.503], [2.14, 3.928, 18.97], [2.224, 8.269, 23.028], [7.472, 5.605, 24.133], [10.286, 6.878, 18.441], [8.755, 5.522, 20.542], [7.473, 6.857, 22.549], [1.786, 5.668, 20.053], [9.222, 8.268, 23.031], [5.574, 0.379, 20.183], [7.47, 4.133, 22.745], [5.719, 3.018, 23.035], [0.471, 9.384, 22.745], [9.221, 4.457, 24.56], [7.474, 0.353, 24.139], [7.47, 1.607, 22.557], [5.624, 8.163, 20.856], [0.472, 0.352, 24.139], [5.727, 9.706, 24.56], [2.222, 4.455, 24.563], [6.137, 6.262, 17.334], [2.234, 2.72, 20.853], [7.475, 9.386, 22.742], [8.835, 2.708, 20.861], [4.837, 3.278, 16.688], [7.237, 2.155, 18.847], [5.717, 1.649, 24.511], [8.763, 10.346, 19.746], [2.22, 6.897, 24.501], [9.82, 5.308, 16.952], [5.722, 6.9, 24.503], [3.971, 5.605, 24.131], [7.427, 4.02, 19.893], [3.969, 4.132, 22.743], [9.22, 9.704, 24.563], [9.224, 1.647, 24.511], [10.458, 6.437, 20.438], [9.74, 3.508, 16.033], [8.051, 2.741, 17.072], [2.22, 1.645, 24.514], [7.405, 7.215, 20.456], [5.72, 4.459, 24.557], [4.13, 2.074, 20.289], [3.928, 4.308, 19.925], [4.443, 6.773, 18.511], [2.22, 3.015, 23.038], [0.472, 6.856, 22.548], [3.972, 6.858, 22.548], [2.225, 9.703, 24.558], [9.053, 1.097, 17.164], [9.224, 6.898, 24.505], [3.044, 0.307, 19.937], [2.885, 8.072, 20.265], [0.472, 1.605, 22.556], [3.276, 7.721, 15.758], [3.263, 2.904, 15.431], [9.22, 3.017, 23.037], [4.115, 6.194, 20.407], [3.969, 1.606, 22.556], [5.725, 8.269, 23.029], [8.823, 4.225, 18.35], [3.974, 0.352, 24.138], [3.977, 9.385, 22.744], [6.223, 4.318, 18.001], [4.351, 9.367, 19.594], [0.472, 4.132, 22.746], [0.884, 2.448, 18.537], [6.414, 2.398, 15.925], [0.775, 1.575, 16.298], [0.226, 6.427, 15.433], [9.001, 9.251, 17.523], [3.615, 1.269, 13.507], [0.632, 0.762, 20.16], [2.069, 7.683, 17.803], [1.393, 0.532, 14.09], [7.294, 7.527, 18.505], [2.61, 5.326, 14.804], [5.909, 7.813, 15.952], [9.293, 8.041, 20.909], [5.932, 2.859, 20.949], [6.162, 5.62, 20.427], [0.743, 8.515, 14.078], [6.971, 6.001, 13.848], [3.724, 2.545, 18.265], [7.19, 10.03, 13.568], [5.342, 0.605, 12.024]]}, "structure_after_r2SCAN": {"cell_angstrom": [10.5, 10.5, 30.0], "elements": "O O O Si O Si O Si O O O Si Si O Si O Si O O Si O O O Si Si O O O Si Si O Si O Si O Si O Si O Si O O Si O Si O O O O Si O O O O O O O O O O Si O Si O Si O O O O O Si O O O O O Hf O Hf Hf Hf Hf O O O O Hf O O Hf O O Hf O O Hf O O Hf O O O Hf O O O O Hf O Hf Hf O O O Hf O Hf O Hf O Hf O O Hf O O O O O O O O O O Hf Hf O Hf O Hf O O Hf O O O Ac O Ac Pm Ac Pm O O Ac O O O O O Ac O Ac O", "tags": "00010110010111000001011011011100011010101001101101001010110000110101000111112111221121212222221222112111212122122211121211122221211211212212211211111111111111111111", "positions_angstrom": [[5.747, 2.725, 7.781], [1.735, 3.892, 5.812], [0.318, 4.396, 7.958], [6.507, 2.821, 9.223], [6.294, 5.914, 7.641], [0.204, 9.55, 13.492], [1.921, 3.936, 9.964], [0.259, 4.372, 6.331], [9.318, 0.576, 5.55], [8.571, 4.341, 12.587], [5.131, 6.697, 5.545], [9.62, 9.639, 10.677], [0.786, 4.925, 9.407], [3.131, 4.259, 12.316], [8.843, 1.992, 6.21], [10.344, 5.91, 5.928], [7.461, 5.685, 8.743], [9.013, 8.357, 6.19], [1.593, 8.544, 7.914], [6.865, 8.09, 10.601], [6.5, 4.325, 5.59], [5.657, 8.826, 9.836], [9.628, 9.797, 12.29], [5.953, 2.95, 6.192], [1.556, 8.013, 9.431], [6.561, 7.991, 12.178], [3.918, 0.04, 8.777], [10.052, 4.925, 10.473], [10.051, 4.449, 12.041], [4.231, 8.957, 9.118], [9.634, 3.344, 5.721], [9.035, 6.769, 6.392], [1.346, 0.962, 8.583], [4.392, 8.346, 15.569], [9.768, 9.71, 14.799], [6.416, 5.857, 6.011], [0.359, 8.684, 10.276], [2.049, 9.017, 6.432], [7.064, 1.342, 9.667], [10.226, 0.905, 8.613], [7.115, 6.538, 10.09], [4.352, 7.884, 7.884], [3.193, 3.701, 6.54], [1.374, 6.426, 9.35], [10.26, 6.885, 13.866], [0.735, 9.336, 5.574], [3.002, 8.424, 10.071], [8.72, 7.245, 13.737], [9.304, 1.963, 7.779], [6.491, 1.532, 11.24], [8.743, 6.346, 7.965], [9.842, 10.011, 7.887], [0.674, 3.275, 12.21], [4.4, 3.028, 5.627], [8.203, 8.965, 10.324], [3.531, 5.275, 7.021], [5.789, 2.992, 10.724], [7.835, 5.42, 15.786], [7.236, 1.981, 5.875], [2.794, 10.474, 6.539], [9.833, 9.723, 6.287], [7.792, 6.409, 5.437], [2.186, 3.282, 11.435], [2.699, 1.789, 11.384], [3.943, 6.858, 6.647], [9.792, 0.655, 10.139], [7.516, 4.09, 9.06], [0.288, 5.613, 12.989], [2.828, 7.73, 5.834], [3.059, 2.506, 7.662], [2.815, 0.906, 7.892], [7.644, 1.457, 12.346], [4.874, 4.667, 15.372], [4.629, 9.594, 14.571], [1.493, 4.515, 16.792], [4.094, 8.846, 17.152], [0.373, 5.091, 23.613], [0.742, 9.14, 17.554], [7.351, 0.6, 19.962], [2.049, 3.449, 18.452], [2.124, 7.756, 22.509], [7.372, 5.092, 23.613], [10.203, 6.368, 18.023], [8.653, 5.024, 20.078], [7.373, 6.344, 22.03], [1.712, 5.154, 19.582], [9.122, 7.755, 22.512], [5.458, -0.096, 19.65], [7.37, 3.62, 22.226], [5.619, 2.504, 22.515], [0.371, 8.87, 22.226], [9.121, 3.944, 24.041], [7.374, -0.16, 23.619], [7.37, 1.094, 22.038], [5.532, 7.684, 20.361], [0.372, -0.161, 23.62], [5.627, 9.192, 24.041], [2.122, 3.942, 24.043], [6.016, 5.788, 16.809], [2.146, 2.248, 20.358], [7.375, 8.873, 22.222], [8.733, 2.218, 20.368], [4.78, 2.765, 16.15], [7.163, 1.705, 18.344], [5.617, 1.136, 23.992], [8.617, 9.847, 19.236], [2.12, 6.384, 23.981], [9.694, 4.898, 16.483], [5.622, 6.387, 23.983], [3.871, 5.092, 23.611], [7.333, 3.548, 19.395], [3.869, 3.619, 22.223], [9.12, 9.191, 24.044], [9.124, 1.134, 23.992], [10.365, 5.918, 19.96], [9.64, 3.128, 15.54], [7.967, 2.307, 16.568], [2.119, 1.132, 23.994], [7.308, 6.736, 19.928], [5.619, 3.946, 24.037], [4.026, 1.592, 19.748], [3.86, 3.795, 19.385], [4.294, 6.273, 18.0], [2.12, 2.502, 22.518], [0.372, 6.343, 22.028], [3.872, 6.344, 22.028], [2.124, 9.19, 24.039], [8.937, 0.666, 16.635], [9.124, 6.385, 23.985], [2.932, -0.156, 19.482], [2.745, 7.569, 19.828], [0.372, 1.092, 22.036], [3.117, 7.335, 15.328], [3.258, 2.376, 14.869], [9.12, 2.504, 22.517], [3.991, 5.683, 19.879], [3.869, 1.093, 22.036], [5.625, 7.756, 22.509], [8.726, 3.808, 17.863], [3.874, -0.161, 23.619], [3.877, 8.872, 22.225], [6.161, 3.822, 17.457], [4.197, 8.884, 19.153], [0.372, 3.619, 22.226], [0.759, 2.013, 18.052], [6.338, 1.796, 15.428], [0.709, 1.21, 15.787], [0.154, 6.51, 15.421], [9.001, 8.68, 17.007], [3.529, 0.786, 13.115], [0.496, 0.267, 19.63], [1.922, 7.192, 17.332], [1.418, 0.084, 13.626], [7.194, 7.026, 17.998], [2.553, 4.979, 14.389], [5.759, 7.406, 15.504], [9.202, 7.531, 20.414], [5.83, 2.37, 20.442], [6.058, 5.142, 19.898], [0.79, 8.045, 13.362], [6.911, 5.759, 13.317], [3.616, 2.059, 17.71], [7.152, 10.039, 13.58], [5.432, 0.475, 11.894]]}, "notes_on_the_results": {"known_limit": "Where our DFT code holds a lanthanide's 4f shell in the core, it uses pslibrary's PAW files with an added f projector. That projector was set by agreement with VASP, so a repeat in VASP isn't wholly independent. "}, "run_times": ["melt and quench of 2 cells with the learned potential PET-MAD, 64 runs (164 atoms): 2,032 to 6,404 s each on 4 vCPUs (AMD EPYC, Intel Xeon).", "r²SCAN relaxation in our DFT code, 127 runs (164 atoms): 385 to 2,608 s each on 16 vCPUs (AMD EPYC, Intel Xeon).", "HSE06 single point in our DFT code, 4 runs (164 atoms): 927 to 1,540 s each on 16 vCPUs (AMD EPYC)."]}